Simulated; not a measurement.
{"fragment": "CH2CH2OH", "formula": "C2H5O", "covered_by": "Br*, 6 in the cell, or 5.3 a nm²", "face": "Mo(110)", "about": "Part of a network of reactions for the thermal atomic layer deposition of Mo on itself. The slab was cut from the crystal at rev-vdW-DF2's lattice (a = 3.149 Å), and is 6.7 Å thick, with its lowest 50% of atoms held. In rev-vdW-DF2's tests of this slab with Cl, CO and an adatom, a finer k-mesh than the energies' moved an energy of adsorption by up to 0.03 eV (1.5%), a wider cell (where the site was the same) by 0.02 eV (0.8%), and more held layers by 0.02 eV (0.9%), where the percentages are of those energies' mean size. ", "method": "Plane-wave PAW DFT in our DFT code. rev-vdW-DF2 made the structures and vibrations, from starts that learned potentials proposed, and r²SCAN+rVV10, optB88-vdW and RPBE are single points on those structures. optB88-vdW is close kin to rev-vdW-DF2, so their agreement shows little. RPBE has no dispersion, so it binds large fragments too weakly, to the slab and to each other. A star marks what is adsorbed. Energies are electronic, with no zero-point energy unless they say so. PET-MAD ran with D3 dispersion. The slab is Mo64, with its lowest 32 atoms held, in a cell of 1.12 nm² by 22.5 Å, with a dipole correction. Its k-mesh is 2×2 shifted for structures and 3×3 for energies, which are extrapolated from a Gaussian smearing of 0.2 eV. Each energy had a search for lower electronic states. rev-vdW-DF2's also tested for a magnet, and the other methods have spin only where it found one. In a bond or a structure the slab's atoms are marked (s) and the layer's (l), and z is from the slab's highest atom under the layer alone. Atoms count as bonded within 1.22 times the sum of their covalent radii plus 0.1 Å, and hollows of different stacking aren't told apart. Wavenumbers are with the slab held still, so by the reduced mass the stretch of a bond to one of its atoms is too low, by up to about half where that atom is much the lighter. The layer is held still too, so the stretch of a heavy atom's bond to one of its light atoms can be several times too low. The layer's copies are spectators, and whatever the equation names is added to them. Every structure has that same count, which stay whole on the slab but are arranged anew, and its energy is taken against the layer alone, as its own search arranged it, which needn't be the lowest way. What is added can squeeze the spectators into the rest of a small cell, which can cost more than on a wide face at this coverage. Only a metal atom that is added, bare or in a complex, may bond to spectators, and not if one of its ligands is their like. Any other bond to one counts as another species, and so as another step. Whether such a layer would form, or last at a process's temperature, isn't tested here.", "the_layer_alone_in_rev-vdW-DF2": {"copies_by_their_bonds": {"Br to 3 Mo": 6}}, "known_errors": ["Against 9 binding energies of H, O and small molecules on Ru, Rh and Ir, derived from measurements, the mean absolute error was 0.33 eV (29% of the mean size) in rev-vdW-DF2, 0.49 (43%) in r²SCAN+rVV10, 0.33 (29%) in optB88-vdW and 0.29 (25%) in RPBE. In rev-vdW-DF2, all of them were too strong. RPBE's error is mostly that of NH₃ and two alkanes, which it binds too weakly or not at all. In rev-vdW-DF2, 7 differences between them of over 0.2 eV (0.61 on average) were 25% off, and 100% had the right sign. So rev-vdW-DF2 missed our pass mark (0.2 eV and 25%, with differences under 50% off and 85% right in sign). Trends between faces are barely tested. No measured case had a halogen, a precursor or a large ligand, or was on Mo or a compound.", "That check is of clean faces. Among spectators only two values were checked, water's binding among O on Ru and CO's barrier to burning among O on Rh (with 0.44 of a layer, against the measured 0.5), and the mean absolute error was 0.18 eV (20% of the mean size) in rev-vdW-DF2, 0.33 (37%) in r²SCAN+rVV10, 0.18 (21%) in optB88-vdW and 0.27 (30%) in RPBE. These are too few for a pass.", "A lower arrangement may exist. A fragment that is no step's reactant has seldom had such a start.", "Of 161 random states and tops on covered faces, a search twice as long from another seed found one lower by over 0.1 eV for 29 (18%), by 1.12 eV at most, and only a higher one for 25. It found one for 1 of the 2 that had none.", "In 14 random cases with no spin in the narrower cells, VASP's r²SCAN+rVV10 gave the saddles' heights over their two ends within 0.008 eV of this program's on average (1.0% of their mean size), and 0.04 eV at worst."], "search": "The learned potential PET-MAD relaxed 72 starts, and then 32 changes to the lowest. One more had DFT's state on the clean face, held while the spectators settled. Some were set aside, as it bonded to a spectator (8 starts); it broke up (4 starts). Another learned potential relaxed the lowest again. DFT relaxed 6 of the proposed structures.", "reaction": "2 CH4(g) + H2O(g) → CH2CH2OH* + 2.5 H2(g)", "its_energy_eV": {"covered": {"rev-vdW-DF2": 1.45, "r²SCAN+rVV10": 1.52, "optB88-vdW": 1.41, "RPBE": 2.95, "range": "1.54 eV, 84% of their mean size (0.11 eV without RPBE)", "signs": "agree"}, "clean": {"rev-vdW-DF2": 0.9, "r²SCAN+rVV10": 0.91, "optB88-vdW": 0.89, "RPBE": 2.19}}, "rise_from_the_clean_face_eV": {"rev-vdW-DF2": 0.56, "r²SCAN+rVV10": 0.61, "optB88-vdW": 0.53, "RPBE": 0.76, "range": "0.23 eV, 37% of their mean size (0.08 eV without RPBE)", "signs": "agree"}, "in_rev-vdW-DF2": {"bonded": "C to 2 Mo; H to 1 Mo; O to 2 Mo", "bonded_on_the_clean_face": "C to 2 Mo; H to 1 Mo; O to 2 Mo", "bonds_to_the_slab_Å": {"C1–Mo(s)": [2.36, 2.38], "H3–Mo(s)": [2.1], "O7–Mo(s)": [2.28, 2.47]}, "own_bonds_Å": {"C1–H2": 1.1, "C1–H3": 1.14, "C1–C4": 1.51, "C4–H5": 1.1, "C4–H6": 1.1, "C4–O7": 1.49, "O7–H8": 0.98}, "bader_charge_e": -0.47, "bader_charges_e": {"C1": -0.38, "H2": 0.04, "H3": -0.03, "C4": 0.38, "H5": 0.03, "H6": 0.04, "O7": -1.1, "H8": 0.57}, "work_function_eV": {"the_layer_alone": 4.43, "with_it": 3.92}, "wavenumbers_cm-1": "133 139 214 280 296 343 439 512 568 782 917 973 1053 1146 1158 1223 1339 1359 1437 2553 2933 2945 3001 3505", "to_the_nearest_spectators_Å": ["C1–Br(l) 3.35", "H3–Br(l) 3.37", "O7–Br(l) 3.39"], "structure_Å": "C1 0.00 0.00 1.96; H2 -0.91 0.27 2.52; H3 -0.09 -1.14 1.94; C4 1.22 0.34 2.78; H5 1.47 -0.43 3.53; H6 1.12 1.32 3.27; O7 2.39 0.42 1.88; H8 3.22 0.65 2.37; Mo(s) 0.24 -1.12 -0.13; Mo(s) -0.61 1.36 0.14; Mo(s) 3.00 -1.12 0.04; Mo(s) 2.11 1.43 -0.14; Br(l) -0.56 3.30 2.12; Br(l) -0.48 -4.48 2.10; Br(l) 2.91 -2.92 2.12"}, "run_times": ["a search for a fragment's layers with the learned potential PET-MAD (78 atoms): 1,186 s on 16 vCPUs (AMD EPYC).", "anneals by molecular dynamics, and relaxations with a learned potential, and not DFT (70 atoms): 137 s on one shared H100.", "relaxations with a learned potential, and not DFT, 2 runs (70 to 78 atoms): 1 to 2 s each on one shared H100.", "rev-vdW-DF2 relaxation of a slab in our DFT code, 11 runs (70 to 78 atoms): 35 to 338 s each on 16 vCPUs (AMD EPYC, Intel Xeon).", "rev-vdW-DF2 single point on a slab in our DFT code, with a search for lower electronic states, 4 runs (70 to 78 atoms): 38 to 1,772 s each on 16 vCPUs (AMD EPYC, Intel Xeon).", "a search for a fragment's poses with the learned potential PET-MAD (72 atoms): 413 s on 16 vCPUs (AMD EPYC).", "a search for a fragment's poses among spectators with the learned potential PET-MAD (78 atoms): 337 s on 16 vCPUs (AMD EPYC).", "a search for spectators' places around a held fragment with the learned potential PET-MAD (78 atoms): 73 s on 16 vCPUs (Intel Xeon).", "r²SCAN+rVV10 single point on a slab in our DFT code, with a search for lower electronic states, 2 runs (70 to 78 atoms): 92 to 211 s each on 16 vCPUs (AMD EPYC, Intel Xeon).", "optB88-vdW single point on a slab in our DFT code, with a search for lower electronic states, 2 runs (70 to 78 atoms): 28 to 56 s each on 16 vCPUs (AMD EPYC).", "RPBE single point on a slab in our DFT code, with a search for lower electronic states, 2 runs (70 to 78 atoms): 28 to 86 s each on 16 vCPUs (AMD EPYC, Intel Xeon).", "rev-vdW-DF2 force constants of an adsorbate by finite differences in our DFT code, 2 runs (78 atoms): 385 to 521 s each on 16 vCPUs (AMD EPYC, Intel Xeon)."]}